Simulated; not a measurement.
{"material": "amorphous Zr₆₇Ti₁₇Hf₁₆ oxide", "family": "optical oxide films and glasses", "design": {"base": "Zr", "second": "Ti", "second_percent": 17, "third": "Hf", "third_percent": 16, "fourth": null, "fourth_percent": 0}, "nominal_atomic_percent": {"Hf": 5.33, "O": 66.67, "Ti": 5.67, "Zr": 22.33}, "method": "One cell of this glass, which learned potentials quenched from the melt and DFT then relaxed. One cell's values scatter about the glass's. Springs kept the hot anions from pairing. So fast a quench leaves more disorder than a real glass has, and the composition may really crystallise or unmix. VASP then calculated the cells in r²SCAN+rVV10 at one k-point, without spin. A cell counts as relaxed if no force is over 0.15 eV/Å. A learned potential proposes how the ions follow a strain or a field, and directions in which it slides are pinned. That can leave one cell's modulus a fifth too high. The moduli are Voigt's averages, an upper bound. Neighbours are counted within 1.32 times the cation's usual distance to its three nearest anions, and their means are over the cations. The mean bond length averages each kind of bond's median. The formation energy is from the elements' crystals and molecules, whose runs had their own cutoff and k-meshes, with no correction. The electrons' responses are plain r²SCAN's. The spectrum is of independent electrons on a finer mesh, with the empty bands raised by HSE06's shift. Tauc's line is fitted where α is 30,000 to 200,000 per cm, and no gap is given where it ends well below the cells' lowest transitions. The index is at 633 nm, from ε∞ in a finite field, with that spectrum's dispersion.", "check_against_measurements": {"summary": "Against measurements on dense films and bulk glasses of oxides and oxynitrides, this method's mean error, and its root-mean-square error in a change, were: density 1% low and 5% (45 cases); Young's modulus 18% low and 21% (29 cases); index 1% high and 3% (34 cases); dielectric constant κ 3% low and 37% (76 cases); Tauc gap 13% low and 23% (31 cases, and 1 with no value). Over amorphous materials of all sorts, they were 1% high and 2% for 50 bond lengths, and 1% high and 13% for 53 coordination numbers. No formation energy or thermal conductivity was compared.", "properties": {"density": {"bar": "met", "least_change_taken_as_resolved": "12%"}, "Young's modulus": {"bar": "missed, with an error in a change of 21% (23% among films), against a bar of 11% and 64% for predicting no change", "least_change_taken_as_resolved": "26%"}, "refractive index": {"bar": "missed, with an error in a change of 4.1% among films, against a bar of 3.5% and 19% for predicting no change", "least_change_taken_as_resolved": "7%"}, "dielectric constant κ": {"bar": "missed, with an error in a change of 37% (45% among films), against a bar of 15% and 90% for predicting no change", "least_change_taken_as_resolved": "57%"}, "Tauc gap": {"bar": "missed, with an error in a change of 23%, against a bar of 9% and 39% for predicting no change", "least_change_taken_as_resolved": "26%"}, "mean bond length": {"bar": "missed, with an error in a change of 2.7% among films, against a bar of 2% and 22% for predicting no change", "least_change_taken_as_resolved": "4%"}, "mean coordination number": {"bar": "missed, with an error in a change of 13% (15% among films), against a bar of 10% and 69% for predicting no change", "least_change_taken_as_resolved": "17%"}}}, "known_limit": "In the comparison with measurements, five of nine films with much La or Zr had a calculated κ of 1.6 to 1.8 times the measured one, though two of LaLuO₃ had a third too little. So a rise in κ that comes from adding either may not be real.", "atoms_in_the_cell": {"Hf": 6, "O": 66, "Ti": 5, "Zr": 22}, "density_g_per_cm3": 6.108, "youngs_modulus_gpa": 146.678, "mean_coordination": 6.364, "mean_bond_length_angstrom": 2.102, "formation_energy_ev_per_atom": -3.62, "bulk_modulus_gpa": 149.628, "shear_modulus_gpa": 54.869, "failures": [], "structure_from_the_learned_potential": {"cubic_cell_side_angstrom": 10.64, "positions_angstrom": {"Hf": [[2.296, 7.086, 0.01], [5.513, 4.409, 6.083], [9.477, 2.362, 0.624], [8.175, 8.967, 3.358], [3.638, 1.421, 10.501], [6.815, 6.027, 3.688]], "O": [[2.67, 4.92, 7.621], [8.388, 4.256, 0.449], [6.045, 3.878, 7.953], [6.367, 7.96, 3.964], [8.962, 8.071, 7.956], [3.962, 3.138, 6.184], [2.809, 4.148, 3.629], [5.044, 1.034, 4.723], [3.317, 0.646, 8.243], [7.507, 1.975, 1.314], [1.683, 0.037, 2.967], [5.623, 0.881, 9.84], [6.931, 6.218, 8.977], [7.133, 5.889, 5.936], [9.386, 0.229, 10.631], [0.529, 0.035, 7.982], [3.93, 9.394, 3.517], [5.018, 8.172, 1.401], [9.253, 8.473, 5.122], [8.677, 6.926, 3.248], [9.873, 5.463, 5.801], [5.667, 0.675, 7.093], [5.907, 3.955, 10.486], [10.57, 3.819, 1.518], [3.096, 8.565, 8.372], [4.86, 6.111, 7.305], [1.715, 0.593, 10.463], [1.017, 8.15, 6.307], [9.001, 1.72, 4.705], [3.524, 2.99, 9.316], [4.387, 0.722, 1.737], [10.334, 1.262, 2.089], [9.659, 5.207, 8.877], [6.516, 9.03, 9.75], [7.252, 9.702, 1.75], [2.226, 8.709, 1.299], [9.951, 9.132, 2.47], [2.416, 1.782, 4.836], [8.692, 3.161, 7.135], [3.674, 7.72, 5.397], [6.493, 5.795, 1.733], [0.401, 10.515, 5.291], [1.893, 5.796, 5.396], [4.986, 5.501, 4.402], [5.411, 3.287, 2.676], [3.482, 10.111, 6.028], [4.351, 6.565, 10.055], [3.772, 9.896, 10.303], [0.718, 8.784, 9.968], [2.329, 4.897, 10.395], [2.787, 2.639, 1.459], [1.608, 7.788, 3.736], [0.8, 3.049, 7.254], [8.158, 4.433, 3.266], [8.655, 0.368, 7.122], [2.895, 6.196, 1.849], [0.15, 2.761, 9.707], [8.486, 7.114, 0.35], [0.312, 3.324, 4.555], [5.891, 8.63, 6.998], [0.344, 5.65, 3.087], [8.298, 2.179, 9.425], [1.235, 6.618, 8.741], [6.856, 3.203, 5.29], [7.194, 10.226, 4.703], [0.383, 6.39, 0.566]], "Ti": [[6.565, 6.964, 7.332], [6.688, 3.7, 1.469], [1.924, 10.043, 9.037], [3.981, 1.199, 6.403], [3.873, 9.48, 1.629]], "Zr": [[5.011, 9.906, 8.621], [9.0, 3.829, 5.116], [2.079, 9.453, 4.646], [5.267, 9.397, 5.018], [1.812, 4.415, 1.772], [4.436, 4.684, 9.14], [3.889, 2.11, 3.184], [7.329, 0.179, 0.17], [2.655, 7.007, 7.086], [7.303, 1.25, 5.786], [9.93, 1.776, 8.101], [10.575, 6.882, 4.651], [1.024, 4.464, 8.852], [0.469, 10.08, 1.243], [9.915, 9.387, 6.76], [7.805, 4.099, 8.995], [9.876, 7.196, 9.493], [1.979, 3.743, 5.702], [3.144, 6.35, 3.847], [9.447, 5.668, 1.716], [6.293, 7.232, 0.175], [0.344, 1.371, 3.984]]}}, "structure_relaxed_by_dft": {"cubic_cell_side_angstrom": 10.594, "positions_angstrom": {"Hf": [[2.641, 7.01, 0.227], [5.539, 4.533, 6.203], [9.312, 2.416, 0.528], [8.145, 8.942, 3.335], [3.739, 1.567, 10.456], [6.845, 5.946, 3.65]], "O": [[2.379, 4.838, 7.657], [8.102, 4.226, 0.346], [6.011, 3.883, 8.1], [6.365, 7.848, 3.961], [8.902, 7.938, 7.87], [3.981, 3.203, 6.317], [2.832, 4.059, 3.737], [5.071, 1.089, 4.711], [3.346, 0.736, 8.147], [7.374, 1.917, 1.31], [1.82, 0.067, 2.927], [5.639, 0.893, 9.729], [6.974, 6.248, 8.917], [7.172, 5.935, 6.076], [9.185, 0.249, 0.09], [0.596, 0.085, 7.842], [3.983, 9.285, 3.474], [4.599, 8.079, 1.151], [9.166, 8.361, 5.113], [8.727, 6.953, 3.136], [9.859, 5.378, 5.738], [5.692, 0.612, 7.006], [5.192, 3.466, 0.088], [10.56, 4.032, 0.947], [3.129, 8.627, 8.336], [4.518, 5.904, 7.323], [1.766, 0.651, 10.476], [0.996, 8.046, 6.312], [8.912, 1.659, 4.565], [3.004, 2.984, 9.233], [4.455, 0.735, 1.739], [10.552, 1.572, 1.878], [9.79, 5.183, 8.892], [6.481, 8.99, 9.607], [7.112, 9.16, 1.561], [2.062, 8.756, 1.202], [9.814, 9.818, 2.731], [2.503, 1.694, 4.983], [8.646, 3.181, 7.025], [3.66, 7.687, 5.415], [6.409, 5.752, 1.708], [0.441, 10.37, 5.221], [1.895, 5.751, 5.421], [5.055, 5.467, 4.438], [5.432, 3.267, 2.826], [3.538, 10.031, 6.015], [4.485, 6.375, 10.014], [3.749, 10.005, 10.231], [0.486, 9.053, 9.809], [2.372, 4.923, 10.528], [2.797, 2.631, 1.518], [1.605, 7.711, 3.704], [0.707, 2.961, 7.209], [8.234, 4.443, 3.195], [8.613, 0.311, 6.95], [2.949, 6.074, 1.995], [0.125, 2.452, 9.617], [8.511, 7.076, 0.277], [0.369, 3.154, 4.459], [5.962, 8.522, 6.964], [0.313, 5.459, 3.059], [8.248, 2.227, 9.29], [1.483, 6.724, 8.972], [6.855, 3.278, 5.27], [7.109, 10.186, 4.549], [0.417, 6.647, 0.698]], "Ti": [[7.195, 7.226, 7.404], [6.422, 3.608, 1.384], [1.962, 10.084, 9.008], [3.924, 1.244, 6.351], [3.694, 9.553, 1.622]], "Zr": [[4.97, 9.866, 8.483], [9.023, 3.747, 4.99], [2.153, 9.367, 4.633], [5.281, 9.273, 5.044], [1.767, 4.349, 1.882], [4.244, 4.57, 9.063], [3.86, 2.105, 3.245], [7.166, 0.106, 0.253], [2.641, 6.91, 7.166], [7.171, 1.284, 5.657], [9.842, 1.71, 7.948], [10.549, 6.798, 4.596], [1.068, 4.191, 9.077], [0.433, 10.185, 1.117], [9.959, 9.343, 6.674], [7.926, 4.169, 8.76], [10.115, 7.23, 9.535], [1.947, 3.682, 5.779], [3.21, 6.267, 3.966], [9.384, 5.656, 1.582], [6.325, 7.305, 0.211], [0.244, 1.217, 3.843]]}}, "run_times": ["melt and quench on the learned potential PET-MAD-S 1.6 (with VASP's single points, to correct its pressure), 6 runs (99 to 102 atoms): 5,567 to 6,886 s each on 4 vCPUs (AMD EPYC).", "r²SCAN+rVV10 relaxation in VASP, 6 runs (99 to 102 atoms): 403 to 1,859 s each on 16 vCPUs (AMD EPYC, Intel Xeon).", "r²SCAN response to a field in VASP, 4 runs (99 to 102 atoms): 1,447 to 2,183 s each on 16 vCPUs (AMD EPYC, Intel Xeon).", "r²SCAN+rVV10 force constants in VASP, 4 runs (99 to 102 atoms): 548 to 839 s each on 16 vCPUs (AMD EPYC).", "r²SCAN+rVV10 elastic constants in VASP, 6 runs (99 to 102 atoms): 1,043 to 1,610 s each on 16 vCPUs (AMD EPYC).", "HSE06 levels in VASP, 4 runs (99 to 102 atoms): 196 to 417 s each on 16 vCPUs (AMD EPYC).", "r²SCAN optical spectrum in VASP, 4 runs (99 to 102 atoms): 546 to 1,205 s each on 16 vCPUs (AMD EPYC, Intel Xeon)."]}